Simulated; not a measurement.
{"formula": "Zr5Al3C", "space_group": "P6_3/mcm", "property": "electric field gradients and quadrupole couplings", "method": {"name": "r²SCAN", "program": "dft", "known_error": "In our tests on 74 crystals, 83 quadrupole couplings of various elements lay typically 10% from the measured ones, and within 25% four times in five, though small ones can be far off."}, "notes": ["The gradients are for atoms at rest. Vzz is the tensor's principal value of largest size. A coupling is the size of eQVzz/h, for the isotope's tabulated quadrupole moment Q (Stone, IAEA, INDC(NDS)-0833, 2021). A site's number counts its element's sites in the structure's order."], "caution": "Some of these results are doubtful; see the notes after them.", "structure": {"cell": {"a": 8.306, "c": 5.646}, "sites": [["Zr", "4d", "1/3", "2/3", 0], ["Zr", "6g", 0.2232, 0, 0.25], ["Al", "6g", 0.5989, 0, 0.25], ["C", "2b", 0, 0, 0]], "relaxed_in": "r²SCAN", "starting_structure": "a calculated one from the Materials Project"}, "values": {"sites": {"Zr1": {"Vzz_1e21_V_per_m2": 4.77, "asymmetry": 0.0, "isotope": "91Zr", "quadrupole_coupling_size_MHz": 20.3, "highest_NQR_line_MHz": 6.09}, "Zr2": {"Vzz_1e21_V_per_m2": -3.62, "asymmetry": 0.42, "isotope": "91Zr", "quadrupole_coupling_size_MHz": 15.4, "highest_NQR_line_MHz": 4.48}, "Al": {"Vzz_1e21_V_per_m2": 1.7, "asymmetry": 0.57, "Vzz_axis": "along c", "isotope": "27Al", "quadrupole_coupling_size_MHz": 6.03, "highest_NQR_line_MHz": 1.71}, "C": {"Vzz_1e21_V_per_m2": -0.35, "asymmetry": 0.0}}}, "ground_state": {"method": "r²SCAN", "program": "dft", "energy_above_hull_meV_per_atom": 61, "magnetic_order": "none"}, "notes_on_the_results": {"notes": ["By Löwdin's projections, Al's p orbital along the axis of Vzz holds 0.80 electrons, and the two across it 0.87 each on average. These counts move charge from anions to cations, so they compare only between sites with like neighbours, and to about 0.03 electron. So small an imbalance says little about the gradient.", "At Zr1, Zr2 and C, a coarser mesh of k-points may change the gradient by up to a quarter, or by 0.04 × 10²¹ V/m² where it is small."]}, "run_times": {"this_property": ["r²SCAN single point with electric field gradients (18 atoms, 704 k-points): 7 s on 16 vCPUs (AMD EPYC).", "r²SCAN single point with electric field gradients (18 atoms, 324 k-points): 13 s on 4 vCPUs (AMD EPYC).", "r²SCAN single point (18 atoms, 324 k-points): 21 s on 4 vCPUs (AMD EPYC).", "Together these used 4.1 vCPU-minutes."]}}